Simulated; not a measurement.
{"formula": "VCrRhPt", "space_group": "I-4m2", "property": "electric field gradients and quadrupole couplings", "method": {"name": "r²SCAN", "program": "dft", "known_error": "These runs use the DFT code's usual PAW data, as the ground state did."}, "notes": ["The gradients are for atoms at rest. Vzz is the tensor's principal value of largest size. A coupling is the size of eQVzz/h, for the isotope's tabulated quadrupole moment Q (Stone, IAEA, INDC(NDS)-0833, 2021).", "Spin–orbit coupling is left out, which can move the gradients at and beside Pt. In our tests it moved some heavy elements' by next to nothing, and Bi's in Bi₂Se₃ by over half.", "We haven't compared a gradient at Pt with measurement, so the known error doesn't cover it.", "The gradients are those of the magnetic state, whose order, uneven filling of the orbitals or slight distortion can give a site a gradient or an asymmetry that the structure's symmetry forbids. Where it makes a site's atoms differ, the largest is given. An NQR line leaves out the hyperfine field of that order, which would split it.", "The remaining notes are on the crystal's structure and ground state.", "r²SCAN puts the magnetic metals Cr, Fe and Co too low in energy beside many of their compounds, so one that has been made can seem unstable, most of all where that element is among its competing phases.", "r²SCAN can give a metal moments that are too large, or that the real one lacks, and can choose the wrong order."], "caution": "Some of these results are doubtful; see the notes after them.", "structure": {"cell": {"a": 3.856, "c": 7.487}, "sites": [["V", "2a", 0, 0, 0], ["Cr", "2b", 0, 0, 0.5], ["Rh", "2c", 0, 0.5, 0.25], ["Pt", "2d", 0, 0.5, 0.75]], "relaxed_in": "r²SCAN", "starting_structure": "a calculated one from the Alexandria database"}, "values": {"sites": {"V": {"Vzz_1e21_V_per_m2": 2.74, "asymmetry": 0.0, "isotope": "51V", "quadrupole_coupling_size_MHz": 3.45, "highest_NQR_line_MHz": 0.739}, "Cr": {"Vzz_1e21_V_per_m2": -1.62, "asymmetry": 0.0, "isotope": "53Cr", "quadrupole_coupling_size_MHz": 5.86, "highest_NQR_line_MHz": 2.93}, "Rh": {"Vzz_1e21_V_per_m2": 3.33, "asymmetry": 0.0}, "Pt": {"Vzz_1e21_V_per_m2": 6.63, "asymmetry": 0.0, "Vzz_axis": "along c"}}}, "ground_state": {"method": "r²SCAN", "program": "dft", "energy_above_hull_meV_per_atom": 37, "magnetic_order": "antiferromagnetic"}, "notes_on_the_results": {"notes": ["By Löwdin's projections in the DFT code, Pt's d orbitals hold 8.88 electrons, and dxy + dx²−y² − (dxz + dyz)/2 − dz² is −0.01, with z along the axis of Vzz. These counts move charge from anions to cations, so they compare only between sites with like neighbours, and to about 0.03 electron. A positive imbalance makes Vzz more positive, but uneven p orbitals, which aren't counted, often outweigh it.", "The gradient at Pt is what is left of large parts that cancel.", "At V, Cr and Rh, a coarser mesh of k-points may change the gradient by up to a quarter, or by 0.04 × 10²¹ V/m² where it is small."]}, "run_times": {"this_property": ["r²SCAN single point with electric field gradients (8 atoms, 3,584 k-points, spin-polarised): 1.9 min on 16 vCPUs (Intel Xeon).", "r²SCAN single point with electric field gradients on a coarser k-mesh as a check (8 atoms, 1,690 k-points, spin-polarised): 1.8 min on 4 vCPUs (Intel Xeon).", "r²SCAN single point (8 atoms, 810 k-points, spin-polarised): 2.1 min on 4 vCPUs (AMD EPYC).", "Together these used 47 vCPU-minutes."]}}